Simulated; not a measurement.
{"formula": "Ba5B4TeO14", "space_group": "P4/mnc", "property": "relaxed structure and formation energy", "method": {"name": "r²SCAN", "program": "dft", "known_error": "On oxides and halides in our tests, it missed measured formation enthalpies by 0.07 eV per atom and volumes by 1% on average. Its competing phases and elements may have used any of our builds. Put on one zero, their energies agreed within 0.13 meV per atom in nine of ten, but about one magnetic run in fifty ended in another state."}, "notes": ["A learned potential took the relaxation's first steps, and DFT finished it. No distortion of lower symmetry was looked for, except any that an order of spins or orbitals brings, so the crystal may be unstable against one.", "The values with spin–orbit coupling rest on a further run, with no atom moved. All the others leave it out.", "The hull is built from a list of measured and predicted phases of these elements, in the same method. Most of those were relaxed by a learned potential and then loosely by DFT, which in a few left the potential's cell as it was.", "A label such as Ba1 counts that element's sites, in the structure's order.", "Our list of phases has no other structure of this formula, so none was compared.", "The gap in r²SCAN is typically 20 to 30% too narrow, by our tests."], "values": {"formation_energy_eV_per_atom": -2.746, "energy_above_hull_meV_per_atom": 0, "cohesive_energy_eV_per_atom": 5.95, "band_gap_eV": 3.53, "gap_is_direct": false, "least_direct_gap_eV": 3.6, "density_g_per_cm3": 5.22, "volume_Å3_per_atom": 14.32, "magnetic_order": "none", "formation_energy_with_spin_orbit_eV_per_atom": -2.743, "band_gap_with_spin_orbit_eV": 3.54, "least_direct_gap_with_spin_orbit_eV": 3.6, "dimensions_of_bonding": 3, "is_polar": false, "nearest_neighbours_Å": {"B–O": 1.35, "Te–O": 1.89, "Ba–O": 2.63}, "neighbours": {"Ba1": "10 O (8 at 2.84 and 2 at 3.55 Å)", "Ba2": "10 O (4 at 2.63 to 2.65 and 6 at 3.03 to 3.26 Å)", "B": "3 O (2 at 1.35 and 1 at 1.45 Å)", "Te": "6 O (2 at 1.89 and 4 at 1.98 Å) [TeO₆ octahedron]", "O1": "1 Te at 1.89 Å and 5 Ba (4 at 3.09 and 1 at 3.55 Å)", "O2": "1 B at 1.45 Å, 1 Te at 1.98 Å (B–O–Te 119°) and 2 Ba at 3.03 Å", "O3": "1 B at 1.35 Å and 4 Ba (3 at 2.63 to 2.84 and 1 at 3.26 Å)"}, "shortest_distances_of_other_pairs_Å": {"Ba–B": 3.19, "Ba–Ba": 3.7}, "lowest_mixture_of_other_formulas": [{"formula": "Ba4B8TeO19", "space_group": "Cc", "share_of_atoms": 0.485, "formation_energy_eV_per_atom": -2.712, "structure_is_from": "OQMD"}, {"formula": "Ba3TeO6", "space_group": "P-1", "share_of_atoms": 0.265, "formation_energy_eV_per_atom": -2.497, "structure_is_by_analogy": true}, {"formula": "Ba3(BO3)2", "space_group": "C2/c", "share_of_atoms": 0.25, "formation_energy_eV_per_atom": -3.026, "structure_is_from": "our own calculations"}], "energy_above_that_mixture_meV_per_atom": -12}, "structure": {"cell": {"a": 7.951, "c": 10.875}, "sites": [["Ba", "2a", 0, 0, 0], ["Ba", "8g", 0.1645, 0.6645, 0.25], ["B", "8h", 0.1494, 0.3721, 0], ["Te", "2b", 0, 0, 0.5], ["O", "4e", 0, 0, 0.3263], ["O", "8h", 0.2525, 0.5219, 0], ["O", "16i", 0.103, 0.3069, 0.1098]], "relaxed_in": "r²SCAN", "before_relaxation": {"source": "a guess, made by putting other elements into another crystal's structure, and relaxing or resizing it with learned potentials", "space_group": "P4/mnc", "cell": {"a": 7.958, "c": 10.852}, "sites": [["Ba", "2a", 0, 0, 0], ["Ba", "8g", 0.1639, 0.6639, 0.25], ["B", "8h", 0.1488, 0.3716, 0], ["Te", "2b", 0, 0, 0.5], ["O", "4e", 0, 0, 0.3252], ["O", "8h", 0.2503, 0.5224, 0], ["O", "16i", 0.1032, 0.3057, 0.11]]}}, "notes_on_the_results": {"notes": ["Through its 10 O, Ba1 shares faces with 8 Ba, edges with 4 B, and corners with 8 Ba and 2 Te. Through its 10 O, Ba2 shares faces with 7 Ba, edges with 2 B and 2 Te, and corners with 6 Ba and 4 B. Through its 3 O, B shares edges with 3 Ba, and corners with 4 Ba and 1 Te. Through its 6 O, Te shares edges with 8 Ba, and corners with 2 Ba and 4 B.", "The formation energy is relative to bcc Ba, α-rhombohedral B, trigonal Te and O₂ molecules.", "The relaxed crystal is itself among the listed phases, one built by analogy with a form of Sr₅B₄TeO₁₄.", "No moments survive from a start with parallel spins.", "The band gap is indirect, from M to Γ. The least direct gap lies at Γ."]}, "run_times": {"relaxation_and_ground_state": ["The learned potential PET-MAD, first guess at the structure, which DFT may not use (48 atoms): 12 s on 4 vCPUs (Intel Xeon).", "r²SCAN single point, 2 runs (48 atoms): 13 s (3×3×3 k-mesh, spin-polarised) and 13 s (64 k-points) on 16 vCPUs (AMD EPYC).", "r²SCAN single point (48 atoms, 8 k-points): 19 s on 4 vCPUs (AMD EPYC).", "r²SCAN relaxation (48 atoms, 3×3×3 k-mesh, 6 steps): 14 s on 16 vCPUs (AMD EPYC).", "r²SCAN single point with band energies, 2 runs (48 atoms, 3×3×3 k-mesh): 10 s (bands at 6 k-points) and 18 s (bands at 26 k-points) on 16 vCPUs (AMD EPYC).", "r²SCAN+SOC single point with band energies (48 atoms, 8 k-points, bands at 11 k-points): 31 s on 16 vCPUs (AMD EPYC).", "Together these used 28 vCPU-minutes."]}}